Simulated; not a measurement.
{"title": "Selective deposition: binding and first reactions of AlMe₂(OiPr) [isopropoxodimethylaluminium] on bare Cu(111)", "notation": "A star marks what is bound to the surface. Me is methyl and OiPr is isopropoxo.", "series": [{"series": "Selective deposition: AlMe₂(OiPr) [isopropoxodimethylaluminium] on each surface", "what_changes": "the surface"}, {"series": "Selective deposition: each precursor on bare Cu(111)", "what_changes": "the precursor"}], "method": {"slab": "The slab was cut from the bulk crystal, with 4 atomic layers. The lowest 2 are held at the bulk's places. For this record DFT relaxed all but the 32 held atoms of the slab's 64 (Cu₆₄), in a periodic cell of 10.07 by 10.07 Å at 120° (0.88 nm²) that is 27.5 Å high.", "dft": "Plane-wave PAW DFT, with a cutoff of 540 eV (around which the plane waves fade out), a 4×4 mesh of k-points shifted from Γ by 0.5 and 0.5 of a step, Gaussian smearing of 0.2 eV and a dipole correction. Each gas is one molecule in a box, at the same cutoff. Structures were converged on r²SCAN+rVV10's own forces, to 0.03 eV/Å unless a doubt says otherwise, by our optimiser, in which a learned potential only chooses the next point. Each energy is then a single point with a search for lower electronic states, magnetic ones included. The values in optB88-vdW, rev-vdW-DF2 and RPBE are such single points on r²SCAN+rVV10's structures, and not those methods' own minima or saddles. RPBE has no dispersion term, so can put a state that dispersion binds, as it does a large adsorbed molecule, far too high.", "search_for_poses": "Poses of the whole molecule were proposed by the learned potential PET-MAD-S 1.6.0 and another learned potential, from 240 starts and by brief heating. DFT relaxed 6 of the lowest. The bound state is the lowest that stayed whole, of those and of the reactions' own starts, and a lower one may exist.", "search_for_reactions": "The sorts of reaction were chosen by rule, from the molecule's groups and the face's sites. Each was searched with the potential PET-MAD (PET-MAD-S 1.6, learned from r²SCAN without spin), with D3(BJ) added, from many docked starts at a few sites of each kind and from the lowest poses, by climbing from half-made bonds and by driving them. DFT followed the likeliest paths of the likeliest sorts, going by their tops and by how firmly their products are held. A product is its own path's, and a lower one may lie at another site. A saddle has a negative curvature in DFT, and was followed down on both sides. No barrier was searched for between the gas, the bound state and a path's own start. A lower path, or another reaction altogether, may exist.", "warnings": "The optimiser's points go through the program's interface for dynamics, which can warn of a trajectory's energy whenever the search jumps to an unrelated structure. A real change of electronic state at a given structure shows against its single point, and is then listed as a doubt.", "states": "All of these are r²SCAN+rVV10's, unless a key names another method. An atom's number is its place in the cell, and a bonded neighbour is any atom within about 1.3 times the sum of the covalent radii, which at a saddle can be a mere contact. Energies count from the surface before the step, with any arriving gas far away. An imaginary wavenumber is from DFT's curvature along a direction that the optimiser's model gave, so its size is a lower limit. Where a molecule has no bound empty level, its LUMO is a state of its box. A d band's centre is taken from 10 eV below the Fermi level to 5 eV above. The dipole is the whole cell's, and is positive where its positive end is on top. Lists of vibrations hold the other atoms still, and so can give a smaller imaginary one. Positions are those of the molecule and the atoms that hold it, with the vacuum along +z."}, "known_errors": ["This method's transition states missed our check against measurements: r²SCAN+rVV10 put 18 of 19, mostly of small molecules on silicon and metals, lower against the gas than experiments do, and was off by 0.38 eV on average (76% of their mean size, or 3.7 decades in a rate at 250 °C), and rev-vdW-DF2 by 0.30 eV (59%). A second check judged r²SCAN+rVV10's mean errors by pass marks that we fixed beforehand. Its measurements are mostly of small molecules, and its desorptions mostly of weakly bound ones, near 200 K. The 55 free-energy barriers to desorption from metals were 22% off, mostly too high, which passes, but is no better than guessing one value for all (rev-vdW-DF2 was 30% off, mostly too low, and misses). Without Au and Ag r²SCAN+rVV10's error is 32%, which would miss. The 31 on bare oxides and graphite were 18% off, which passes (rev-vdW-DF2 was 29% off, and misses). The 20 prefactors of desorption were 1.5 decades off, mostly too high, which only just passes, but is no better than guessing one value for all. The 16 free-energy barriers to a first reaction on metals were 26% off, mostly too low, which misses (rev-vdW-DF2 was 26% off, mostly too low, and misses). The 14 free-energy barriers to a layer's decomposition on metals were 51% off, mostly too high, which misses, and is no better than guessing one value for all (rev-vdW-DF2 was 50% off, and misses). The worst was four times too high, in a perfect layer that left its fragments no free site, and 3 more layers gave no value. The 10 chances that a precursor reacts at a collision were 4.2 decades off, too high in 8, which misses, and is no better than guessing one value for all (rev-vdW-DF2 was 4.0 decades off, too high in 8, and misses). About half of those references are our estimates from the dose that saturates a face, whereas the calculation is for its best site. The 12 chances that H₂ or CH₄ reacts at a collision with a metal were 1.6 decades off, too high in 12, which passes (rev-vdW-DF2 was 1.0 decades off, too high in 10, and passes). The 43 full layers' densities were 27% off, which misses. On metals the outcome was right for 42 of 43 molecules that react on heating, and 18 of 27 that leave whole, which misses. Another 5 of its slowest cases hadn't ended. No rate was checked for a precursor of Mo, Ru or Hf, on a native oxide, or for any precursor on a layer.", "In r²SCAN+rVV10, 39 bound states moved by 0.02 eV on average (1% of the binding), and by 0.2 eV at most. The tops of 34 fastest reactions moved by 0.11 eV (11% of the barrier): four were lower by 0.1 to 0.5 eV, and three were higher, the worst by 0.8 and 1.2 eV. Once a slower reaction's top fell by 0.5 eV, which made it the fastest. Both searches share their potentials and their rules for sites, so they can miss the same path.", "Outside the rates, energies are electronic ones, extrapolated to no smearing, with no zero-point, thermal or entropy terms and no spin–orbit coupling. They hold for this slab and coverage, and the slab's size wasn't varied for this case.", "The face is one ideal slab, without steps, defects or impurities other than any that its description names, and it carries one such molecule in each cell.", "These are calculated steps on ideal slabs, and no forecast of whether or where a film grows, even where the methods agree. A rule that we built on such steps called 22 of 50 published cases of selective deposition rightly (44%), where always saying “no selectivity” gets 25."], "binding": {"value": {"quantity": "adsorption energy, which is negative where it binds. With its sign turned it's the barrier to desorption, if none lies in the way of adsorption", "eV": {"r²SCAN+rVV10": -1.56, "optB88-vdW": -1.29, "rev-vdW-DF2": -1.14, "RPBE": 0.36}, "agreement": "The slab's 3 methods with dispersion agree on the sign, and span 0.42 eV, or 27% of r²SCAN+rVV10's value. RPBE, without dispersion, has the opposite sign to r²SCAN+rVV10."}, "relaxed_poses_above_the_lowest_in_r²SCAN+rVV10_eV": "0.00, 0.01, 0.01, 0.01, 0.01, 0.02. These are the relaxations' own energies, before any search for a lower magnetic state.", "held_by": "1 bond between its O and the face's Cu and 3 bonds between its Al and the face's Cu", "shortest_distances_Å": {"its O to the face's Cu": 2.02, "its Al to the face's Cu": 2.65}, "its_most_stretched_bond": "Al–O, by 6%", "states": {"the surface alone": {"bonded_neighbours_Å": {"Cu49": "9 Cu at 2.50 to 2.52", "Cu64": "9 Cu at 2.50 to 2.52"}, "bader_charges_e": {"Cu49": -0.03, "Cu64": -0.03}, "work_function_eV": 4.93, "d_band_centres_from_the_fermi_level_eV": {"Cu49": -2.64, "Cu64": -2.64}, "dipole_e_Å": 0.0}, "the free molecule": {"bonded_neighbours_Å": {"Al65": "O77 1.70, C66 1.94, C70 1.95", "O77": "C75 1.42, Al65 1.70"}, "bader_charges_e": {"Al65": 2.4, "O77": -1.43}, "homo_lumo_gap_eV": {"r²SCAN+rVV10": 5.97}}, "the bound molecule": {"bonded_neighbours_Å": {"Cu49": "O77 2.02, 9 Cu at 2.53 to 2.61, Al65 2.93", "Cu64": "9 Cu at 2.49 to 2.57, Al65 2.65", "Al65": "O77 1.80, C66 1.98, C70 1.98, Cu64 2.65, Cu61 2.66, Cu49 2.93", "O77": "C75 1.43, Al65 1.80, Cu49 2.02"}, "bader_charges_e": {"Cu49": 0.21, "Cu64": -0.19, "Al65": 2.33, "O77": -1.35, "sum over the atoms from the gas": 0.03}, "work_function_eV": 4.26, "dipole_e_Å": 0.33}}, "vibrations": {"method": "r²SCAN+rVV10, harmonic, with imaginary wavenumbers written as negative", "moving_atoms": "C5H13AlO", "zero_point_energy_less_the_reactants_eV": -0.03, "wavenumbers_per_cm": [3105, 3102, 3077, 3074, 3058, 3052, 3049, 3047, 2965, 2963, 2948, 2917, 2914, 1474, 1461, 1456, 1440, 1434, 1423, 1421, 1415, 1384, 1369, 1359, 1335, 1182, 1175, 1174, 1139, 1111, 964, 926, 908, 846, 708, 654, 652, 627, 599, 539, 535, 430, 415, 351, 287, 261, 247, 192, 165, 147, 140, 133, 107, 102, 77, 67, 46, 43, 29, 9]}, "positions_Å": "Cu49 0.01 5.83 12.30; Cu61 -2.55 5.80 12.13; Cu64 -1.30 3.63 12.12; Al65 -1.70 4.83 14.46; C66 -3.13 5.93 15.25; H67 -2.90 6.04 16.32; H68 -4.11 5.45 15.18; H69 -3.23 6.94 14.83; C70 -1.39 3.05 15.25; H71 -2.27 2.40 15.18; H72 -1.18 3.19 16.32; H73 -0.55 2.49 14.83; C74 0.82 7.70 15.36; C75 0.66 6.19 15.39; C76 1.99 5.47 15.36; O77 -0.17 5.76 14.31; H78 1.38 8.05 16.23; H79 -0.16 8.19 15.35; H80 1.37 8.00 14.46; H81 0.14 5.91 16.32; H82 1.85 4.39 15.33; H83 2.56 5.77 14.46; H84 2.61 5.73 16.22"}, "reactions": [{"sort": "scission of one of its C–H bonds", "equation": "AlMe₂(OiPr) → C₅H₁₂AlO* + H*, by C–H scission", "reacting_bonds": {"where_the_path's_search_began": "at a C bonded to two C, one H and one O, with the molecule's H brought to a Cu atom bonded to nine Cu, and its C to a Cu atom bonded to nine Cu", "bonds_to_break": ["C75–H81"], "pairs_that_the_search_drew_together": ["H81–Cu61", "C75–Cu57"]}, "outcome": "One saddle was found on the path.", "values": [{"quantity": "barrier, from the bound molecule to the highest saddle", "eV": {"r²SCAN+rVV10": 0.81, "optB88-vdW": 0.85, "rev-vdW-DF2": 0.79, "RPBE": 0.79}, "agreement": "The slab's 3 methods with dispersion span 0.06 eV, or 7% of r²SCAN+rVV10's value."}, {"quantity": "energy of the highest saddle, from the reactants apart", "eV": {"r²SCAN+rVV10": -0.74, "optB88-vdW": -0.43, "rev-vdW-DF2": -0.35, "RPBE": 1.16}, "agreement": "The slab's 3 methods with dispersion agree on the sign, and span 0.39 eV, or 53% of r²SCAN+rVV10's value. RPBE, without dispersion, has the opposite sign to r²SCAN+rVV10."}, {"quantity": "reaction energy with all the products on the surface, from the reactants apart", "eV": {"r²SCAN+rVV10": -0.97, "optB88-vdW": -0.64, "rev-vdW-DF2": -0.57, "RPBE": 0.74}, "agreement": "The slab's 3 methods with dispersion agree on the sign, and span 0.40 eV, or 41% of r²SCAN+rVV10's value. RPBE, without dispersion, has the opposite sign to r²SCAN+rVV10."}], "states": [{"state": "the path's start", "is": "a minimum", "energy_eV": -1.54, "lengths_Å": {"C75–H81": 1.11, "H81–Cu61": 2.42, "C75–Cu57": 3.08}, "bonded_neighbours_Å": {"Cu57": "O77 2.01, 9 Cu at 2.54 to 2.58, Al65 2.87", "Cu61": "9 Cu at 2.48 to 2.55", "C75": "H81 1.11, O77 1.43, C76 1.51, C74 1.52", "H81": "C75 1.11"}, "bader_charges_e": {"Cu57": 0.19, "Cu61": -0.01, "C75": 0.55, "H81": -0.03, "sum over the atoms from the gas": 0.02}, "work_function_eV": 4.31, "dipole_e_Å": 0.31, "other_bonds_since_the_reactants": "Cu53–Al65, Cu56–Al65, Cu57–Al65 and Cu57–O77 formed"}, {"state": "the saddle", "is": "a saddle", "energy_eV": -0.74, "lengths_Å": {"C75–H81": 1.71, "H81–Cu61": 1.78, "C75–Cu57": 3.08}, "imaginary_wavenumber_per_cm": 602, "bonded_neighbours_Å": {"Cu57": "9 Cu at 2.49 to 2.55, Al65 2.91", "Cu61": "H81 1.78, 9 Cu at 2.48 to 2.54", "C75": "O77 1.29, C76 1.50, C74 1.50", "H81": "Cu61 1.78"}, "bader_charges_e": {"Cu57": 0.02, "Cu61": 0.07, "C75": 0.8, "H81": -0.26, "sum over the atoms from the gas": 0.11}, "work_function_eV": 4.16, "dipole_e_Å": 0.38, "other_bonds_since_the_reactants": "Cu53–Al65, Cu56–Al65 and Cu57–Al65 formed"}, {"state": "the path's end", "is": "a minimum", "energy_eV": -0.97, "lengths_Å": {"C75–H81": 2.64, "H81–Cu61": 1.7, "C75–Cu57": 3.49}, "bonded_neighbours_Å": {"Cu57": "H81 1.73, 9 Cu at 2.48 to 2.60, Al65 2.98", "Cu61": "H81 1.70, 9 Cu at 2.51 to 2.54", "C75": "O77 1.24, C74 1.48, C76 1.48", "H81": "Cu61 1.70, Cu62 1.71, Cu57 1.73"}, "bader_charges_e": {"Cu57": 0.05, "Cu61": 0.06, "C75": 0.94, "H81": -0.32, "sum over the atoms from the gas": 0.25}, "work_function_eV": 3.6, "dipole_e_Å": 0.65, "other_bonds_since_the_reactants": "Cu53–Al65, Cu56–Al65, Cu57–Al65, Cu57–H81 and Cu62–H81 formed"}], "vibrations_at_its_top": {"method": "r²SCAN+rVV10, harmonic, with imaginary wavenumbers written as negative", "moving_atoms": "C5H13AlO", "zero_point_energy_less_the_reactants_eV": -0.22, "wavenumbers_per_cm": [3122, 3114, 3076, 3075, 3073, 3069, 3047, 3045, 2991, 2984, 2963, 2962, 1484, 1468, 1447, 1440, 1434, 1423, 1420, 1415, 1405, 1379, 1372, 1251, 1182, 1171, 1137, 1072, 975, 930, 902, 821, 764, 708, 660, 654, 609, 601, 563, 542, 530, 437, 339, 251, 230, 228, 185, 168, 158, 147, 143, 137, 130, 112, 96, 88, 43, 37, 34, -611]}, "positions_Å": {"the saddle": "Cu53 2.52 5.81 12.17; Cu56 3.77 3.66 12.19; Cu57 5.01 5.81 12.17; Cu61 7.53 5.83 12.17; Al65 3.49 5.04 14.52; C66 1.80 5.85 15.16; H67 1.61 6.87 14.82; H68 1.87 5.88 16.26; H69 0.92 5.25 14.91; C70 3.85 3.23 15.24; H71 2.99 2.58 15.09; H72 3.98 3.35 16.33; H73 4.73 2.70 14.86; C74 6.89 5.19 15.31; C75 6.04 6.38 15.02; C76 6.56 7.72 15.44; O77 4.76 6.25 15.03; H78 7.94 5.36 15.05; H79 6.53 4.30 14.80; H80 6.83 5.00 16.39; H81 6.39 6.54 13.35; H82 5.95 8.53 15.02; H83 6.48 7.77 16.53; H84 7.60 7.86 15.16", "the path's end": "Cu53 2.52 5.81 12.17; Cu56 3.76 3.66 12.18; Cu57 5.00 5.81 12.23; Cu61 7.54 5.82 12.16; Cu62 6.28 8.00 12.17; Al65 3.31 4.86 14.49; C66 1.72 5.78 15.24; H67 1.60 6.82 14.94; H68 1.82 5.75 16.34; H69 0.79 5.25 14.98; C70 3.60 3.07 15.30; H71 2.67 2.49 15.21; H72 3.80 3.20 16.37; H73 4.40 2.45 14.89; C74 6.67 4.73 15.57; C75 5.85 5.96 15.61; C76 6.48 7.23 16.05; O77 4.66 5.99 15.25; H78 7.65 4.95 15.14; H79 6.18 3.93 15.01; H80 6.84 4.40 16.60; H81 6.32 6.55 13.08; H82 5.74 7.95 16.38; H83 7.25 7.05 16.80; H84 6.99 7.64 15.16"}}, {"sort": "scission of its Al–Me bond", "equation": "AlMe₂(OiPr) → AlMe(OiPr)* + Me*", "reacting_bonds": {"where_the_path's_search_began": "with the molecule's Al brought to a Cu atom bonded to nine Cu, and its C to a Cu atom bonded to nine Cu", "bonds_to_break": ["Al65–C66"], "pairs_that_the_search_drew_together": ["Al65–Cu64", "C66–Cu61"]}, "outcome": "One saddle was found on the path.", "values": [{"quantity": "barrier, from the bound molecule to the highest saddle", "eV": {"r²SCAN+rVV10": 0.32, "optB88-vdW": 0.5, "rev-vdW-DF2": 0.4, "RPBE": 0.47}, "agreement": "The slab's 3 methods with dispersion span 0.18 eV, or 56% of r²SCAN+rVV10's value."}, {"quantity": "energy of the highest saddle, from the reactants apart", "eV": {"r²SCAN+rVV10": -1.24, "optB88-vdW": -0.79, "rev-vdW-DF2": -0.74, "RPBE": 0.84}, "agreement": "The slab's 3 methods with dispersion agree on the sign, and span 0.50 eV, or 40% of r²SCAN+rVV10's value. RPBE, without dispersion, has the opposite sign to r²SCAN+rVV10."}, {"quantity": "reaction energy with all the products on the surface, from the reactants apart", "eV": {"r²SCAN+rVV10": -1.48, "optB88-vdW": -0.99, "rev-vdW-DF2": -0.96, "RPBE": 0.61}, "agreement": "The slab's 3 methods with dispersion agree on the sign, and span 0.52 eV, or 35% of r²SCAN+rVV10's value. RPBE, without dispersion, has the opposite sign to r²SCAN+rVV10."}], "states": [{"state": "the saddle", "is": "a saddle", "energy_eV": -1.24, "lengths_Å": {"Al65–C66": 3.09, "Al65–Cu64": 2.33, "C66–Cu61": 2.15}, "imaginary_wavenumber_per_cm": 40, "bonded_neighbours_Å": {"Cu61": "C66 2.15, 9 Cu at 2.47 to 2.62, Al65 2.63", "Cu64": "Al65 2.33, 9 Cu at 2.44 to 2.60", "Al65": "O77 1.76, C70 1.95, Cu64 2.33, Cu61 2.63, Cu49 2.83", "C66": "H68 1.09, H67 1.10, H69 1.11, Cu61 2.15, Cu62 2.20"}, "bader_charges_e": {"Cu61": 0.01, "Cu64": -0.61, "Al65": 2.19, "C66": -0.39, "sum over the atoms from the gas": 0.24}, "work_function_eV": 3.87, "dipole_e_Å": 0.52, "other_bonds_since_the_reactants": "Cu49–Al65, Cu49–O77 and Cu62–C66 formed"}, {"state": "the path's end", "is": "a minimum", "energy_eV": -1.48, "lengths_Å": {"Al65–C66": 4.69, "Al65–Cu64": 2.42, "C66–Cu61": 2.2}, "bonded_neighbours_Å": {"Cu61": "C66 2.20, 9 Cu at 2.47 to 2.58", "Cu64": "Al65 2.42, 9 Cu at 2.45 to 2.58", "Al65": "O77 1.77, C70 1.95, Cu64 2.42, Cu52 2.47, Cu49 2.87, Cu63 2.95", "C66": "H68 1.10, H67 1.10, H69 1.10, Cu61 2.20, Cu57 2.21, Cu62 2.22"}, "bader_charges_e": {"Cu61": 0.14, "Cu64": -0.43, "Al65": 2.14, "C66": -0.42, "sum over the atoms from the gas": 0.2}, "work_function_eV": 3.94, "dipole_e_Å": 0.49, "other_bonds_since_the_reactants": "Cu49–Al65, Cu49–O77, Cu52–Al65, Cu57–C66, Cu62–C66 and Cu63–Al65 formed"}]}, {"sort": "scission of its Al–OiPr bond", "equation": "AlMe₂(OiPr) → AlMe₂* + OiPr*", "reacting_bonds": {"where_the_path's_search_began": "over one Cu atom", "bonds_to_break": ["Al65–O77"], "pairs_that_the_search_drew_together": ["Al65–Cu60", "O77–Cu60"]}, "outcome": "One saddle was found on the path.", "values": [{"quantity": "barrier, from the bound molecule to the highest saddle", "eV": {"r²SCAN+rVV10": 0.77, "optB88-vdW": 0.88, "rev-vdW-DF2": 0.82, "RPBE": 0.95}, "agreement": "The slab's 3 methods with dispersion span 0.11 eV, or 14% of r²SCAN+rVV10's value."}, {"quantity": "energy of the highest saddle, from the reactants apart", "eV": {"r²SCAN+rVV10": -0.79, "optB88-vdW": -0.41, "rev-vdW-DF2": -0.31, "RPBE": 1.31}, "agreement": "The slab's 3 methods with dispersion agree on the sign, and span 0.48 eV, or 61% of r²SCAN+rVV10's value. RPBE, without dispersion, has the opposite sign to r²SCAN+rVV10."}, {"quantity": "reaction energy with all the products on the surface, from the reactants apart", "eV": {"r²SCAN+rVV10": -0.96, "optB88-vdW": -0.55, "rev-vdW-DF2": -0.46, "RPBE": 1.12}, "agreement": "The slab's 3 methods with dispersion agree on the sign, and span 0.50 eV, or 52% of r²SCAN+rVV10's value. RPBE, without dispersion, has the opposite sign to r²SCAN+rVV10."}], "states": [{"state": "the saddle", "is": "a saddle", "energy_eV": -0.79, "lengths_Å": {"Al65–O77": 2.74, "Al65–Cu60": 2.61, "O77–Cu60": 2.12}, "imaginary_wavenumber_per_cm": 92, "bonded_neighbours_Å": {"Cu60": "O77 2.12, 9 Cu at 2.47 to 2.65, Al65 2.61", "Al65": "C66 1.97, C70 1.98, Cu56 2.54, Cu55 2.59, Cu60 2.61", "O77": "C75 1.45, Cu59 2.06, Cu64 2.08, Cu60 2.12"}, "bader_charges_e": {"Cu60": 0.04, "Al65": 2.09, "O77": -1.16, "sum over the atoms from the gas": -0.04}, "work_function_eV": 4.17, "dipole_e_Å": 0.38, "other_bonds_since_the_reactants": "Cu55–Al65, Cu56–Al65, Cu59–O77 and Cu64–O77 formed"}, {"state": "the path's end", "is": "a minimum", "energy_eV": -0.96, "lengths_Å": {"Al65–O77": 4.16, "Al65–Cu60": 3.64, "O77–Cu60": 2.01}, "bonded_neighbours_Å": {"Cu60": "O77 2.01, 9 Cu at 2.46 to 2.68", "Al65": "C66 1.97, C70 1.98, Cu51 2.52, Cu56 2.56, Cu55 2.68", "O77": "C75 1.44, Cu64 1.99, Cu59 2.01, Cu60 2.01"}, "bader_charges_e": {"Cu60": 0.19, "Al65": 2.08, "O77": -1.14, "sum over the atoms from the gas": -0.03}, "work_function_eV": 4.21, "dipole_e_Å": 0.36, "other_bonds_since_the_reactants": "Cu51–Al65, Cu55–Al65, Cu56–Al65, Cu59–O77 and Cu64–O77 formed"}]}], "rates": {"about": "Rates are by transition-state theory, from each named method's energies on r²SCAN+rVV10's structures, with a value for each temperature. The spread is the range of the methods' logarithms. rev-vdW-DF2 and optB88-vdW are close kin, so their agreement shows little. Gases are ideal, with their translation, rigid rotation, symmetry number and spin. Calculated vibrations are r²SCAN+rVV10's harmonic ones, of the whole molecule and of the surface's light atoms that it engages. A small imaginary one counts as real, and any under 50 cm⁻¹ is raised to that. Estimated vibrations come from a rule of ours, which turns a gas's rigid motions into soft vibrations and is fitted to calculated ones, so their prefactors are only typical ones. On 919 calculated states, most of them outside that fit, it misses the free energy's thermal part by 12% on average (about 13-fold in a rate at 280 °C), and by far more with bulky ligands, so it's shifted to match a like calculated state where there is one. Every site is taken to cover 0.2 nm², to match the calculated one, to ignore its neighbours and to trap each molecule that strikes it while it's empty. Desorption follows from that by detailed balance. “At once” marks a constant over kT/h, about 10¹³ s⁻¹, where this theory fails and no spread is given. A reaction's rate is how fast an unreacted site is converted for good, if that were its only reaction. A product can fall back until its by-product leaves, or until a further step uses it up, which is assumed to take a second. Only the time that a site spends unreacted is counted, so a rate can exceed that step's. An H atom that splits off an arriving molecule on a metal is assumed not to return. The rate includes the wait for a molecule, so it can't exceed the collisions, and methods that all reach that limit may still differ on the barrier. Tunnelling, other conformers and a weakly bound molecule's free gliding are left out, so the spread isn't the whole error. These are single steps on an ideal face, and not rates of growth.", "celsius": [150, 250, 350, 450], "gas_pressure_Pa": 10, "log10_collisions_with_a_site_per_second": [4.4, 4.3, 4.3, 4.3], "the_whole_molecule": {"vibrations": "calculated", "entropy_of_adsorption_J_per_mol_K_at_250_C_and_1_bar": -195, "desorption": {"log10_prefactor_per_second_at_250_C": 18.3, "arrhenius_activation_energy_eV_at_250_C": {"r²SCAN+rVV10": 1.51, "rev-vdW-DF2": 1.09, "optB88-vdW": 1.24}, "log10_rate_constant_per_second": {"r²SCAN+rVV10": [0.4, 3.8, 6.1, 7.8], "rev-vdW-DF2": [5.3, 7.8, 9.5, 10.7], "optB88-vdW": [3.6, 6.4, 8.3, 9.6], "spread": [4.9, 4.0, 3.4, 2.9]}}, "log10_share_of_sites_taken_if_it_did_not_react": {"r²SCAN+rVV10": [0.0, -0.1, -1.8, -3.5], "rev-vdW-DF2": [-1.0, -3.5, -5.2, -6.4], "optB88-vdW": [-0.1, -2.1, -4.0, -5.4], "spread": [1.0, 3.4, 3.4, 2.9]}}, "reactions": [{"equation": "AlMe₂(OiPr) → C₅H₁₂AlO* + H*, by C–H scission", "note": "By r²SCAN+rVV10 at 150 °C its H could return within a second, so its rate holds only if that H is carried off.", "vibrations": "calculated", "over_its_transition_state_from_the_bound_molecule": {"log10_prefactor_per_second_at_250_C": 12.8, "arrhenius_activation_energy_eV_at_250_C": {"r²SCAN+rVV10": 0.67, "rev-vdW-DF2": 0.64, "optB88-vdW": 0.71}, "log10_rate_constant_per_second": {"r²SCAN+rVV10": [4.9, 6.4, 7.4, 8.2], "rev-vdW-DF2": [5.1, 6.6, 7.6, 8.3], "optB88-vdW": [4.3, 6.0, 7.1, 7.9], "spread": [0.8, 0.6, 0.5, 0.4]}}, "log10_reverse_rate_constant_per_second": {"r²SCAN+rVV10": [10.0, 10.4, 10.7, 10.9], "rev-vdW-DF2": [10.1, 10.5, 10.8, 11.0], "optB88-vdW": [10.2, 10.6, 10.8, 11.0], "spread": [0.2, 0.2, 0.1, 0.1]}, "log10_chance_that_a_colliding_molecule_reacts_before_it_leaves": {"r²SCAN+rVV10": [0.0, 0.0, 0.0, -0.1], "rev-vdW-DF2": [-0.4, -1.3, -1.9, -2.3], "optB88-vdW": [-0.1, -0.6, -1.3, -1.8], "spread": [0.4, 1.3, 1.9, 2.2]}, "log10_rate_per_site_per_second_if_it_were_the_only_reaction": {"r²SCAN+rVV10": [4.3, 4.3, 4.3, 4.1], "rev-vdW-DF2": [3.9, 3.1, 2.4, 1.9], "optB88-vdW": [4.0, 3.7, 3.0, 2.5], "spread": [0.4, 1.2, 1.9, 2.2]}}, {"equation": "AlMe₂(OiPr) → AlMe(OiPr)* + Me*", "note": "By r²SCAN+rVV10 at 150 °C its product mostly falls back, so its rate rests on the assumed further step, and would be higher if that is quicker, as when its parts move apart on the metal or one of them desorbs.", "vibrations": "calculated", "over_its_transition_state_from_the_bound_molecule": {"log10_prefactor_per_second_at_250_C": 12.6, "log10_rate_constant_per_second": {"r²SCAN+rVV10": [8.8, 9.5, 10.0, 10.3], "rev-vdW-DF2": [7.8, 8.7, 9.4, 9.8], "optB88-vdW": [6.6, 7.8, 8.5, 9.1], "spread": [2.2, 1.7, 1.5, 1.2]}}, "log10_rate_per_site_per_second_if_it_were_the_only_reaction": {"r²SCAN+rVV10": [-1.2, -1.2, -2.8, -4.4], "rev-vdW-DF2": [-3.5, -5.6, -7.0, -8.0], "optB88-vdW": [-4.0, -5.3, -6.8, -7.8], "spread": [2.8, 4.4, 4.2, 3.6]}}, {"equation": "AlMe₂(OiPr) → AlMe₂* + OiPr*", "note": "By r²SCAN+rVV10 at 150 °C its product mostly falls back, so its rate rests on the assumed further step, and would be higher if that is quicker, as when its parts move apart on the metal or one of them desorbs.", "vibrations": "calculated and estimated", "over_its_transition_state_from_the_bound_molecule": {"log10_prefactor_per_second_at_250_C": 12.6, "log10_rate_constant_per_second": {"r²SCAN+rVV10": [3.4, 5.2, 6.4, 7.2], "rev-vdW-DF2": [2.8, 4.6, 5.9, 6.8], "optB88-vdW": [2.1, 4.1, 5.4, 6.4], "spread": [1.3, 1.1, 1.0, 0.8]}}, "log10_rate_per_site_per_second_if_it_were_the_only_reaction": {"r²SCAN+rVV10": [-7.5, -6.2, -7.0, -8.0], "rev-vdW-DF2": [-9.4, -10.4, -11.1, -11.5], "optB88-vdW": [-9.2, -9.5, -10.3, -10.9], "spread": [1.9, 4.2, 4.1, 3.5]}}]}, "run_times": ["placing of the adsorbate's starts, by geometry alone: 4 s on 4 vCPUs (Intel Xeon).", "relaxations with a learned potential, and not DFT, 2 runs (84 atoms): 1 to 46 s each on one shared H100.", "anneals by molecular dynamics, and relaxations with a learned potential, and not DFT, 4 runs (84 atoms): 14 to 88 s each on one shared H100.", "search for poses with the learned potential PET-MAD-S 1.6.0 and D3 (84 atoms): 1,056 s on 16 vCPUs (AMD EPYC).", "r²SCAN+rVV10 relaxation, with the learned potential PET-MAD choosing the steps, 10 runs (64 to 84 atoms): 85 to 1,612 s each on 16 vCPUs (AMD EPYC, Intel Xeon).", "r²SCAN+rVV10 single point, with a search for lower electronic states, 14 runs (64 to 84 atoms): 681 to 2,567 s each on 16 vCPUs (AMD EPYC, Intel Xeon).", "r²SCAN+rVV10 relaxation of a molecule in the DFT code, with the learned potential PET-MAD choosing the steps (20 atoms): 69 s on 8 vCPUs (Intel Xeon).", "r²SCAN+rVV10 single point of a molecule in the DFT code, with a search for lower electronic states (20 atoms): 40 s on 8 vCPUs (AMD EPYC).", "search for the step's paths with the learned potential PET-MAD and D3(BJ), 3 runs (84 atoms): 1,929 to 2,314 s each on 32 vCPUs (AMD EPYC, Intel Xeon).", "r²SCAN+rVV10 search for saddles and their ends in the DFT code, with the learned potential PET-MAD choosing the steps, 3 runs (84 atoms): 1,927 to 2,372 s each on 32 vCPUs (AMD EPYC).", "rev-vdW-DF2 single point of a molecule in the DFT code, with a search for lower electronic states (20 atoms): 150 s on 8 vCPUs (Intel Xeon).", "optB88-vdW single point of a molecule in the DFT code, with a search for lower electronic states (20 atoms): 40 s on 8 vCPUs (AMD EPYC).", "RPBE single point of a molecule in the DFT code, with a search for lower electronic states (20 atoms): 20 s on 8 vCPUs (Intel Xeon).", "rev-vdW-DF2 single point, with a search for lower electronic states, 2 runs (64 to 84 atoms): 259 to 487 s each on 16 vCPUs (AMD EPYC).", "optB88-vdW single point, with a search for lower electronic states, 2 runs (64 to 84 atoms): 250 to 762 s each on 16 vCPUs (AMD EPYC).", "RPBE single point, with a search for lower electronic states, 2 runs (64 to 84 atoms): 344 to 600 s each on 16 vCPUs (AMD EPYC, Intel Xeon).", "rev-vdW-DF2 single points on 3 structures in the DFT code, with a search for lower electronic states, 3 runs (84 atoms): 1,305 to 4,835 s each on 16 vCPUs (AMD EPYC, Intel Xeon).", "optB88-vdW single points on 3 structures in the DFT code, with a search for lower electronic states, 3 runs (84 atoms): 1,083 to 6,524 s each on 16 vCPUs (AMD EPYC, Intel Xeon).", "RPBE single points on 3 structures in the DFT code, with a search for lower electronic states, 3 runs (84 atoms): 1,196 to 4,255 s each on 16 vCPUs (AMD EPYC, Intel Xeon).", "r²SCAN+rVV10 force constants by finite differences in the DFT code, 20 runs (84 atoms): 1,545 to 5,445 s each on 16 vCPUs (AMD EPYC, Intel Xeon).", "r²SCAN+rVV10 force constants by finite differences in the DFT code (20 atoms): 1,429 s on 8 vCPUs (Intel Xeon)."]}